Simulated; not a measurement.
{"formula": "C10H20I8S4", "space_group": "P-1", "property": "orbital make-up of the electronic states", "method": {"name": "r²SCAN+rVV10, with Löwdin's projections of the states", "program": "our DFT code", "known_error": "In our tests on 61 crystals, our DFT code and VASP agreed within 0.05 eV on a centre and 1 point on a share nine times in ten, but another choice of orbitals often changes a share by 10 to 60% of itself, and typically moves a centre by 0.1 eV, or by 0.3 for an early metal's d and 0.7 for a metal's p."}, "notes": ["Our DFT code projects the states on free atoms' orbitals, made orthogonal by Löwdin's method, and our own script averages over energy, so counts and shares are approximate.", "A shell's centre is the mean energy of the middle 80% of its filled states, over all its element's atoms, and its marks are the means around their 10% and 90% points. Its count includes its share of the bonds, so a formally empty shell has one too.", "Energies are from the valence-band top, and states are counted down to −12 eV, or −17 for C 2p, S 3p and I 5p. A shell may have gaps between its marks, so its centre is a mean and needn't be a level. Weight in a distant band can pull a mark far out, and the centre too.", "The shares of the highest filled and the lowest empty state are means over any states that are degenerate with them. Those within 0.3 eV can differ, since a flatter band nearby can outweigh that state.", "The rest of the states lies in shells that aren't named, such as most elements' outer s, or in no orbital, as between the atoms.", "These states are calculated without spin–orbit coupling, which would split I 5p.", "The remaining notes are on the crystal's structure and ground state.", "In a crystal of molecules, the gap in r²SCAN+rVV10 was typically 35 to 45% narrower than by G₀W₀ in our tests.", "With spin–orbit coupling a gap in r²SCAN+rVV10 is usually too narrow, so it needn't be nearer the real one than the gap without."], "structure": {"cell": {"a": 8.367, "b": 8.976, "c": 10.145, "alpha": 65.22, "beta": 79.14, "gamma": 82.7}, "sites": [["C", "2i", 0.0586, 0.1775, 0.3157], ["C", "2i", 0.1082, 0.7434, 0.7193], ["C", "2i", 0.2212, 0.3322, 0.0278], ["C", "2i", 0.3447, 0.4892, 0.7614], ["C", "2i", 0.3451, 0.4548, 0.9219], ["H", "2i", 0.0694, 0.1452, 0.4303], ["H", "2i", 0.08, 0.0662, 0.2945], ["H", "2i", 0.0976, 0.3759, 0.0035], ["H", "2i", 0.124, 0.7264, 0.8293], ["H", "2i", 0.2019, 0.8236, 0.641], ["H", "2i", 0.2458, 0.2111, 0.0242], ["H", "2i", 0.3242, 0.5693, 0.938], ["H", "2i", 0.3844, 0.3799, 0.7399], ["H", "2i", 0.4248, 0.5878, 0.6884], ["H", "2i", 0.468, 0.4055, 0.9455], ["S", "2i", 0.1423, 0.5443, 0.7085], ["S", "2i", 0.225, 0.3112, 0.213], ["I", "2i", 0.195, 0.6663, 0.4023], ["I", "2i", 0.2291, 0.8274, 0.0929], ["I", "2i", 0.2476, 0.1483, 0.6625], ["I", "2i", 0.4798, 0.0828, 0.2818]], "relaxed_in": "r²SCAN+rVV10", "starting_structure": "a measured one from the Crystallography Open Database"}, "values": {"filled_shells": {"C 2p": {"electrons_per_atom": 3.2, "centre_eV": null, "lower_mark_eV": null, "upper_mark_eV": -3.4}, "H 1s": {"electrons_per_atom": 0.7, "centre_eV": -5.85, "lower_mark_eV": -10.2, "upper_mark_eV": -3.1}, "S 3p": {"electrons_per_atom": 3.9, "centre_eV": null, "lower_mark_eV": null, "upper_mark_eV": -0.9}, "I 5p": {"electrons_per_atom": 5.1, "centre_eV": -1.55, "lower_mark_eV": -4.0, "upper_mark_eV": -0.3}}, "shares_within_0.3_eV_of_the_valence_band_top_percent": {"I 5p": 97, "S 3p": 2, "C 2p": 1, "the rest": 1}, "shares_within_0.3_eV_of_the_conduction_band_bottom_percent": {"I 5p": 76, "S 3p": 15, "H 1s": 2, "C 2p": 1, "the rest": 6}, "shares_of_the_highest_filled_state_percent": {"I 5p": 98, "S 3p": 1, "the rest": 1}, "shares_of_the_lowest_empty_state_percent": {"I 5p": 78, "S 3p": 13, "H 1s": 2, "C 2p": 1, "the rest": 7}}, "ground_state": {"method": "r²SCAN+rVV10", "program": "our DFT code", "energy_above_hull_meV_per_atom": 35, "magnetic_order": "none"}, "notes_on_the_results": {"notes": ["Part of C 2p lies far down, among the s bands, which pull its lower mark down to −10.8 eV, and can pull its centre too, which comes out at −5.98 eV, so neither is given as a value.", "Part of S 3p lies far down, among the s bands, which pull its lower mark down to −9.2 eV, and can pull its centre too, which comes out at −3.82 eV, so neither is given as a value."]}, "run_times": {"this_property": ["Our DFT code, r²SCAN+rVV10 single point with density of states (42 atoms, 3×3×3 k-mesh, 294-point k-mesh for the density of states): 74 s on 16 vCPUs (AMD EPYC)."]}}